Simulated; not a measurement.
{"formula": "Co2Se2BrCl", "space_group": "Pmm2", "property": "band gap", "method": {"name": "HSE06, without phonons or spin–orbit coupling", "program": "dft", "known_error": "In our tests on eight compounds of Cr, Fe, Co or Ni without moments, HSE06's gap was always wider than the measured one, by 0.5 to 2.3 eV, about as much as it lay above plain r²SCAN's."}, "notes": ["If this gap lies between the filled and the empty d levels of Co, HSE06 may overstate it, since in pyrite it sets such levels over 1 eV farther apart than GW does (Zhang and Jiang, 2021, Front. Chem. 9, 747972).", "HSE06's band edges were sought on its k-mesh, at points where the ground state's bands lie at or near their edges, and where its own levels pointed to a narrower gap. So a place that symmetry doesn't fix is usually taken from those bands, and is only rough.", "Coordinates of k are in the reciprocal axes of the conventional cell.", "The remaining notes are on the crystal's structure and ground state.", "Without a U, r²SCAN+rVV10 can turn an insulating oxide or halide with moments into a metal."], "caution": "Some of these results are doubtful; see the notes after them.", "values": {"band_gap_eV": 0.49, "gap_type": "indirect", "valence_top_at": "Γ", "conduction_bottom_at": "zone-boundary point k = (0, 0, 0.5)", "least_direct_gap_eV": 0.61, "least_direct_gap_at": "near k = (0, 0, 0.15)"}, "structure": {"cell": {"a": 3.422, "b": 4.716, "c": 7.397}, "sites": [["Co", "1a", 0, 0, 0], ["Co", "1d", 0.5, 0.5, 0.2804], ["Se", "1b", 0, 0.5, 0.0656], ["Se", "1c", 0.5, 0, 0.2141], ["Br", "1b", 0, 0.5, 0.5058], ["Cl", "1c", 0.5, 0, 0.7947]], "relaxed_in": "r²SCAN+rVV10", "starting_structure": "a calculated one, made by putting other elements into a structure from the Materials Project or the Crystallography Open Database and relaxing it with the learned potential PET-OMat"}, "ground_state": {"method": "r²SCAN+rVV10", "program": "dft", "energy_above_hull_meV_per_atom": 112, "band_gap_eV": 0.0, "magnetic_order": "ferromagnetic", "kind_of_order_is_decided_in_this_method": false}, "notes_on_the_results": {"notes": ["HSE06 loses the moments that r²SCAN+rVV10 has, so its result is for a state without any.", "The remaining notes are on the crystal's structure and ground state.", "The magnetic order is undecided, since the lowest states are too close to rank with confidence. DFT often gives a metal weak moments that the real one lacks, so this one's may not be real."]}, "run_times": {"this_property": ["HSE06 single point with band energies, 5 runs (6 atoms, 128 k-points, spin-polarised): from 45 s (bands at 7 k-points) to 53 s (bands at 4 k-points) on 16 vCPUs, summing to 4.1 min.", "PBEsol+U single point, 5 runs (6 atoms, 30 k-points, spin-polarised): 8 to 11 s each on 4 vCPUs (Intel Xeon), summing to 48 s.", "PBEsol+U search for the lowest filling of the orbitals (6 atoms, 30 k-points, spin-polarised, light settings): 47 s on 4 vCPUs (Intel Xeon).", "PBEsol+U single point (6 atoms, 30 k-points, spin-polarised): 15 s on 4 vCPUs (Intel Xeon).", "Together these used 72 vCPU-minutes."]}}